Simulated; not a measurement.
{"formula": "Mg3FeAl12Si4O24(BO3)4", "space_group": "Pm", "property": "electric field gradients and quadrupole couplings", "method": {"name": "r²SCAN+U (U = 2.5 eV on Fe)", "program": "dft", "known_error": "In our tests on 74 crystals, none a known magnet or with a U, 83 quadrupole couplings lay typically 10% from the measured ones, but small ones can be far off, and in four salts with nearly degenerate d orbitals Fe's Mössbauer splittings were mostly 1.6 to 3 times too large."}, "notes": ["The gradients are for atoms at rest. Vzz is the tensor's principal value of largest size. A coupling is the size of eQVzz/h, for the isotope's tabulated quadrupole moment Q (Stone, IAEA, INDC(NDS)-0833, 2021). A site's number counts its element's sites in the structure's order.", "The gradients are those of the magnetic state, whose order, uneven filling of the orbitals or slight distortion can give a site a gradient or an asymmetry that the structure's symmetry forbids. Where it makes a site's atoms differ, the largest is given. An NQR line leaves out the hyperfine field of that order, which would split it.", "The remaining notes are on the crystal's structure and ground state.", "In our tests on oxides, the gap in r²SCAN with a U missed measured ones by 0.5 eV on average, and was about as often too wide as too narrow.", "r²SCAN+U can choose the wrong magnetic order, or give one to a crystal that really has none."], "caution": "Some of these results are doubtful; see the notes after them.", "values": {"sites": {"Mg1": {"Vzz_1e21_V_per_m2": 0.71, "asymmetry": 0.78, "isotope": "25Mg", "quadrupole_coupling_size_MHz": 3.4, "highest_NQR_line_MHz": 0.932}, "Mg2": {"Vzz_1e21_V_per_m2": 0.85, "asymmetry": 0.62, "isotope": "25Mg", "quadrupole_coupling_size_MHz": 4.08, "highest_NQR_line_MHz": 1.15}, "Mg3": {"Vzz_1e21_V_per_m2": 0.73, "asymmetry": 0.7, "isotope": "25Mg", "quadrupole_coupling_size_MHz": 3.49, "highest_NQR_line_MHz": 0.97}, "Fe": {"Vzz_1e21_V_per_m2": 18.4, "asymmetry": 0.03}, "Al1": {"Vzz_1e21_V_per_m2": -2.27, "asymmetry": 0.49, "Vzz_axis": "towards a neighbouring O", "isotope": "27Al", "quadrupole_coupling_size_MHz": 8.04, "highest_NQR_line_MHz": 2.31}, "Al2": {"Vzz_1e21_V_per_m2": -2.22, "asymmetry": 0.53, "Vzz_axis": "towards a neighbouring O", "isotope": "27Al", "quadrupole_coupling_size_MHz": 7.87, "highest_NQR_line_MHz": 2.25}, "Al3": {"Vzz_1e21_V_per_m2": -2.37, "asymmetry": 0.37, "Vzz_axis": "towards a neighbouring O", "isotope": "27Al", "quadrupole_coupling_size_MHz": 8.39, "highest_NQR_line_MHz": 2.45}, "Al4": {"Vzz_1e21_V_per_m2": -2.22, "asymmetry": 0.69, "Vzz_axis": "towards a neighbouring O", "isotope": "27Al", "quadrupole_coupling_size_MHz": 7.88, "highest_NQR_line_MHz": 2.19}, "Al5": {"Vzz_1e21_V_per_m2": 2.1, "asymmetry": 0.96, "Vzz_axis": "at 85° to its shortest bond (to O)", "isotope": "27Al", "quadrupole_coupling_size_MHz": 7.45, "highest_NQR_line_MHz": 1.99}, "Al6": {"Vzz_1e21_V_per_m2": 0.91, "asymmetry": 0.46, "Vzz_axis": "at 87° to its shortest bond (to O)", "isotope": "27Al", "quadrupole_coupling_size_MHz": 3.24, "highest_NQR_line_MHz": 0.936}, "Al7": {"Vzz_1e21_V_per_m2": 0.97, "asymmetry": 0.57, "Vzz_axis": "at 88° to its shortest bond (to O)", "isotope": "27Al", "quadrupole_coupling_size_MHz": 3.44, "highest_NQR_line_MHz": 0.978}, "Al8": {"Vzz_1e21_V_per_m2": -2.34, "asymmetry": 0.92, "Vzz_axis": "towards a neighbouring O", "isotope": "27Al", "quadrupole_coupling_size_MHz": 8.29, "highest_NQR_line_MHz": 2.22}, "Si1": {"Vzz_1e21_V_per_m2": 0.76, "asymmetry": 0.76}, "Si2": {"Vzz_1e21_V_per_m2": 0.87, "asymmetry": 0.31}, "Si3": {"Vzz_1e21_V_per_m2": 1.19, "asymmetry": 0.44}, "Si4": {"Vzz_1e21_V_per_m2": 0.82, "asymmetry": 0.82}, "B1": {"Vzz_1e21_V_per_m2": 2.5, "asymmetry": 0.19, "isotope": "11B", "quadrupole_coupling_size_MHz": 2.45, "highest_NQR_line_MHz": 1.23}, "B2": {"Vzz_1e21_V_per_m2": 2.5, "asymmetry": 0.17, "isotope": "11B", "quadrupole_coupling_size_MHz": 2.46, "highest_NQR_line_MHz": 1.23}, "B3": {"Vzz_1e21_V_per_m2": 2.5, "asymmetry": 0.17, "isotope": "11B", "quadrupole_coupling_size_MHz": 2.46, "highest_NQR_line_MHz": 1.23}, "B4": {"Vzz_1e21_V_per_m2": 2.5, "asymmetry": 0.19, "isotope": "11B", "quadrupole_coupling_size_MHz": 2.45, "highest_NQR_line_MHz": 1.23}, "O1": {"Vzz_1e21_V_per_m2": -2.02, "asymmetry": 0.69, "isotope": "17O", "quadrupole_coupling_size_MHz": 1.25, "highest_NQR_line_MHz": 0.348}, "O2": {"Vzz_1e21_V_per_m2": 5.54, "asymmetry": 0.86, "isotope": "17O", "quadrupole_coupling_size_MHz": 3.43, "highest_NQR_line_MHz": 0.928}, "O3": {"Vzz_1e21_V_per_m2": 5.53, "asymmetry": 0.82, "isotope": "17O", "quadrupole_coupling_size_MHz": 3.42, "highest_NQR_line_MHz": 0.932}, "O4": {"Vzz_1e21_V_per_m2": -2.0, "asymmetry": 0.61, "isotope": "17O", "quadrupole_coupling_size_MHz": 1.24, "highest_NQR_line_MHz": 0.349}, "O5": {"Vzz_1e21_V_per_m2": -2.11, "asymmetry": 0.28, "isotope": "17O", "quadrupole_coupling_size_MHz": 1.31, "highest_NQR_line_MHz": 0.387}, "O6": {"Vzz_1e21_V_per_m2": -5.89, "asymmetry": 0.96, "isotope": "17O", "quadrupole_coupling_size_MHz": 3.65, "highest_NQR_line_MHz": 0.97}, "O7": {"Vzz_1e21_V_per_m2": 6.45, "asymmetry": 0.28, "isotope": "17O", "quadrupole_coupling_size_MHz": 3.99, "highest_NQR_line_MHz": 1.18}, "O8": {"Vzz_1e21_V_per_m2": 6.49, "asymmetry": 0.25, "isotope": "17O", "quadrupole_coupling_size_MHz": 4.01, "highest_NQR_line_MHz": 1.19}, "O9": {"Vzz_1e21_V_per_m2": 5.91, "asymmetry": 0.99, "isotope": "17O", "quadrupole_coupling_size_MHz": 3.66, "highest_NQR_line_MHz": 0.97}, "O10": {"Vzz_1e21_V_per_m2": -2.11, "asymmetry": 0.29, "isotope": "17O", "quadrupole_coupling_size_MHz": 1.31, "highest_NQR_line_MHz": 0.386}, "O11": {"Vzz_1e21_V_per_m2": 6.43, "asymmetry": 0.27, "isotope": "17O", "quadrupole_coupling_size_MHz": 3.98, "highest_NQR_line_MHz": 1.18}, "O12": {"Vzz_1e21_V_per_m2": 6.45, "asymmetry": 0.28, "isotope": "17O", "quadrupole_coupling_size_MHz": 3.99, "highest_NQR_line_MHz": 1.18}, "O13": {"Vzz_1e21_V_per_m2": -5.88, "asymmetry": 0.96, "isotope": "17O", "quadrupole_coupling_size_MHz": 3.64, "highest_NQR_line_MHz": 0.969}, "O14": {"Vzz_1e21_V_per_m2": -2.13, "asymmetry": 0.29, "isotope": "17O", "quadrupole_coupling_size_MHz": 1.32, "highest_NQR_line_MHz": 0.389}, "O15": {"Vzz_1e21_V_per_m2": -2.05, "asymmetry": 0.59, "isotope": "17O", "quadrupole_coupling_size_MHz": 1.27, "highest_NQR_line_MHz": 0.36}, "O16": {"Vzz_1e21_V_per_m2": 5.65, "asymmetry": 1.0, "isotope": "17O", "quadrupole_coupling_size_MHz": 3.5, "highest_NQR_line_MHz": 0.925}, "O17": {"Vzz_1e21_V_per_m2": 5.57, "asymmetry": 0.79, "isotope": "17O", "quadrupole_coupling_size_MHz": 3.45, "highest_NQR_line_MHz": 0.944}, "O18": {"Vzz_1e21_V_per_m2": 1.53, "asymmetry": 0.86, "isotope": "17O", "quadrupole_coupling_size_MHz": 0.945, "highest_NQR_line_MHz": 0.256}, "O19": {"Vzz_1e21_V_per_m2": -1.73, "asymmetry": 0.96, "isotope": "17O", "quadrupole_coupling_size_MHz": 1.07, "highest_NQR_line_MHz": 0.284}, "O20": {"Vzz_1e21_V_per_m2": -5.74, "asymmetry": 0.95, "isotope": "17O", "quadrupole_coupling_size_MHz": 3.56, "highest_NQR_line_MHz": 0.949}, "O21": {"Vzz_1e21_V_per_m2": 6.44, "asymmetry": 0.49, "isotope": "17O", "quadrupole_coupling_size_MHz": 3.99, "highest_NQR_line_MHz": 1.15}, "O22": {"Vzz_1e21_V_per_m2": 6.44, "asymmetry": 0.52, "isotope": "17O", "quadrupole_coupling_size_MHz": 3.98, "highest_NQR_line_MHz": 1.14}, "O23": {"Vzz_1e21_V_per_m2": 5.42, "asymmetry": 0.86, "isotope": "17O", "quadrupole_coupling_size_MHz": 3.36, "highest_NQR_line_MHz": 0.908}, "O24": {"Vzz_1e21_V_per_m2": 5.38, "asymmetry": 0.87, "isotope": "17O", "quadrupole_coupling_size_MHz": 3.33, "highest_NQR_line_MHz": 0.899}, "O25": {"Vzz_1e21_V_per_m2": 6.44, "asymmetry": 0.49, "isotope": "17O", "quadrupole_coupling_size_MHz": 3.99, "highest_NQR_line_MHz": 1.15}, "O26": {"Vzz_1e21_V_per_m2": 6.38, "asymmetry": 0.47, "isotope": "17O", "quadrupole_coupling_size_MHz": 3.95, "highest_NQR_line_MHz": 1.14}, "O27": {"Vzz_1e21_V_per_m2": 5.44, "asymmetry": 0.83, "isotope": "17O", "quadrupole_coupling_size_MHz": 3.37, "highest_NQR_line_MHz": 0.917}, "O28": {"Vzz_1e21_V_per_m2": -5.65, "asymmetry": 0.94, "isotope": "17O", "quadrupole_coupling_size_MHz": 3.5, "highest_NQR_line_MHz": 0.935}}}, "structure": {"cell": {"a": 10.348, "b": 5.759, "c": 11.003, "beta": 90.19}, "sites": [["Mg", "1a", 0.0004, 0, -0.0007], ["Mg", "1a", 0.3147, 0, 0.5004], ["Mg", "1b", 0.4995, 0.5, 0.9381], ["Fe", "1b", 0.8077, 0.5, 0.4364], ["Al", "1a", 0.1339, 0, 0.7716], ["Al", "1a", 0.1821, 0, 0.2712], ["Al", "1b", 0.6344, 0.5, 0.1651], ["Al", "1b", 0.6811, 0.5, 0.6694], ["Al", "2c", 0.4085, 0.2498, 0.2195], ["Al", "2c", 0.4069, 0.2499, 0.7199], ["Al", "2c", 0.909, 0.2499, 0.2171], ["Al", "2c", 0.9075, 0.2497, 0.7191], ["Si", "1a", 0.3415, 0, 0.9564], ["Si", "1a", 0.975, 0, 0.4552], ["Si", "1b", 0.4709, 0.5, 0.4833], ["Si", "1b", 0.8414, 0.5, 0.9817], ["B", "1a", 0.6576, 0, 0.2197], ["B", "1a", 0.6582, 0, 0.7205], ["B", "1b", 0.1562, 0.5, 0.7187], ["B", "1b", 0.1598, 0.5, 0.2177], ["O", "1a", 0.0276, 0, 0.195], ["O", "1a", 0.1335, 0, 0.4308], ["O", "1a", 0.183, 0, 0.9312], ["O", "1a", 0.2887, 0, 0.6975], ["O", "1a", 0.3618, 0, 0.3197], ["O", "1a", 0.3826, 0, 0.0995], ["O", "1a", 0.5282, 0, 0.7164], ["O", "1a", 0.7874, 0, 0.215], ["O", "1a", 0.9327, 0, 0.5979], ["O", "1a", 0.9548, 0, 0.8186], ["O", "1b", 0.03, 0.5, 0.2198], ["O", "1b", 0.2861, 0.5, 0.723], ["O", "1b", 0.4334, 0.5, 0.3396], ["O", "1b", 0.4551, 0.5, 0.1192], ["O", "1b", 0.5256, 0.5, 0.7425], ["O", "1b", 0.629, 0.5, 0.5105], ["O", "1b", 0.6827, 0.5, 0.0057], ["O", "1b", 0.7908, 0.5, 0.2361], ["O", "1b", 0.8602, 0.5, 0.6215], ["O", "1b", 0.8821, 0.5, 0.839], ["O", "2c", 0.0882, 0.295, 0.7177], ["O", "2c", 0.228, 0.2951, 0.2177], ["O", "2c", 0.4, 0.2276, 0.8905], ["O", "2c", 0.413, 0.2724, 0.5491], ["O", "2c", 0.5893, 0.2051, 0.2207], ["O", "2c", 0.7265, 0.2045, 0.7214], ["O", "2c", 0.9004, 0.2715, 0.0467], ["O", "2c", 0.9184, 0.228, 0.3873]], "relaxed_in": "r²SCAN+U (U = 2.5 eV on Fe)", "starting_structure": "a calculated one from the Materials Project"}, "ground_state": {"method": "r²SCAN+U", "program": "dft", "energy_above_hull_meV_per_atom": 0, "magnetic_order": "antiferromagnetic"}, "notes_on_the_results": {"notes": ["By Löwdin's projections, Al1's p orbital along the axis of Vzz holds 0.43 electrons, and the two across it 0.37 each on average; Al3's p orbital along the axis of Vzz holds 0.43 electrons, and the two across it 0.37 each on average; Al8's p orbital along the axis of Vzz holds 0.43 electrons, and the two across it 0.39 each on average. These counts move charge from anions to cations, so they compare only between sites with like neighbours, and to about 0.03 electron. In our tests an imbalance of under 0.2 electron followed the gradient poorly.", "Where the asymmetry is near 1, Vzz's sign and axis say little.", "The remaining notes are on the crystal's structure and ground state.", "The electrons with a U may settle in several states, and this is the lowest that a search found in this cell."]}, "run_times": {"this_property": ["r²SCAN+U single point with electric field gradients (120 atoms, 32 k-points, spin-polarised): 9.6 min on 16 vCPUs (AMD EPYC).", "r²SCAN+U single point (120 atoms, 32 k-points, spin-polarised): 13 min on 16 vCPUs (AMD EPYC).", "Together these used 6.0 vCPU-hours."]}}